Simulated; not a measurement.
{"formula": "Sr6RhBi2", "space_group": "P2_1/c", "property": "relaxed structure and formation energy", "method": {"name": "r²SCAN+rVV10", "program": "our DFT code"}, "notes": ["The hull is built from a list of measured and predicted phases of these elements, in the same method. Most of those were relaxed by a learned potential and then loosely by DFT, which in a few left the potential's cell as it was.", "In our tests the cohesive energies of 22 transition metals missed by 0.4 eV per atom on average, and a compound carries its elements' errors in proportion.", "Without spin–orbit coupling, which lowers free atoms of Tl, Pb, Bi and Po, the cohesive energy is too high.", "A label such as Sr1 counts that element's sites, in the structure's order.", "The formation energy is relative to fcc Sr (ferromagnetic in r²SCAN+rVV10, unlike the real metal; the moments lower that metal by about 8 meV per Sr atom), fcc Rh and rhombohedral Bi.", "Our list of phases has no other structure of this formula, so none was compared.", "r²SCAN+rVV10 can give a metal moments that are too large, or that the real one lacks, and can choose the wrong order."], "caution": "Some of these results are doubtful; see the notes after them.", "structure": {"cell": {"a": 7.62, "b": 8.699, "c": 13.126, "beta": 124.98}, "sites": [["Sr", "4e", 0.1408, 0.0324, 0.2548], ["Sr", "4e", 0.2218, 0.7006, 0.0558], ["Sr", "4e", 0.3684, 0.1718, 0.0534], ["Rh", "2a", 0, 0, 0], ["Bi", "4e", 0.2853, 0.1003, 0.746]], "relaxed_in": "r²SCAN+rVV10", "before_relaxation": {"source": "a calculated one from the Alexandria database", "space_group": "P2_1/c", "cell": {"a": 7.708, "b": 8.635, "c": 13.412, "beta": 124.76}, "sites": [["Sr", "4e", 0.1464, 0.0294, 0.2525], ["Sr", "4e", 0.2263, 0.6991, 0.0528], ["Sr", "4e", 0.3651, 0.1771, 0.0512], ["Rh", "2a", 0, 0, 0], ["Bi", "4e", 0.2803, 0.0945, 0.7468]]}}, "values": {"formation_energy_eV_per_atom": -0.635, "energy_above_hull_meV_per_atom": 82, "cohesive_energy_eV_per_atom": 3.14, "band_gap_eV": 0.0, "states_at_fermi_level_per_eV_per_atom": 0.2, "unenhanced_sommerfeld_coefficient_mJ_per_K2_per_mol_of_atoms": 0.48, "density_g_per_cm3": 4.88, "volume_Å3_per_atom": 39.6, "magnetic_order": "antiferromagnetic", "kind_of_order_is_decided_in_this_method": true, "net_moment_μB_per_formula_unit": 0.0, "formation_energy_with_spin_orbit_eV_per_atom": -0.623, "band_gap_with_spin_orbit_eV": 0.0, "states_at_fermi_level_with_spin_orbit_per_eV_per_atom": 0.23, "dimensions_of_bonding": 3, "is_polar": false, "nearest_neighbours_Å": {"Sr–Rh": 2.88, "Sr–Bi": 3.4}, "neighbours": {"Sr1": "1 Rh at 2.88 Å and 2 Bi at 3.40 and 3.44 Å", "Sr2": "1 Rh at 2.96 Å and 3 Bi (1 at 3.45, 1 at 3.56 and 1 at 3.72 Å)", "Sr3": "1 Rh at 2.89 Å and 3 Bi (1 at 3.40, 1 at 3.54 and 1 at 3.76 Å)", "Rh": "6 Sr (2 at 2.88, 2 at 2.89 and 2 at 2.96 Å) [octahedron, angles 87 to 93°]", "Bi": "8 Sr at 3.40 to 3.76 Å"}, "lowest_mixture_of_other_formulas": [{"formula": "Sr5Bi3", "space_group": "P6_3/mcm", "share_of_atoms": 0.479, "formation_energy_eV_per_atom": -1.096, "structure_is_from": "the Materials Project"}, {"formula": "Sr5Rh2Bi", "space_group": "I4/mcm", "share_of_atoms": 0.342, "formation_energy_eV_per_atom": -0.497, "structure_is_by_analogy": true}, {"formula": "Sr6Rh", "space_group": "Pnma", "share_of_atoms": 0.179, "formation_energy_eV_per_atom": -0.127, "structure_is_from": "Alexandria"}], "energy_above_that_mixture_meV_per_atom": 82}, "notes_on_the_results": {"notes": ["DFT reaches this structure both by itself and after a learned potential has taken the relaxation's first steps. No distortion of lower symmetry was looked for, except any that an order of spins or orbitals brings, so the crystal may be unstable against one.", "The values with spin–orbit coupling rest on a further run, with no atom moved and the spins started along c. All the others leave it out. In our tests on six compounds, our DFT code and VASP differed by 0.01 eV per atom on average in the coupling's effect on the formation energy. The coupling's change in the states at the Fermi level is only rough, above all near a band's edge, since its tetrahedra aren't corrected for the bands' curvature. The states vary steeply with energy near the Fermi level, so their average can be far from the density at that level itself.", "The states at the Fermi level are averaged over about 0.1 eV. Its bands overlap so little that this average may be what gives it most of them, so they and the Sommerfeld coefficient are only rough.", "Any gap is under 0.05 eV, as the valence and conduction bands touch or nearly do.", "With spin–orbit coupling it has no gap, as the valence and conduction bands overlap by at least 0.04 eV. Without it there is none, as they overlap by at least 0.02 eV. The two overlaps come from different k-points, so a change in them needn't all be the coupling's."], "on_the_method": {"known_error": "On compounds with a large volume per atom in our tests, it missed measured formation enthalpies by 0.06 eV per atom and volumes by 1.7% on average. Its competing phases and elements may have used any of our builds. Put on one zero, their energies agreed within 0.13 meV per atom in nine of ten, but about one magnetic run in fifty ended in another state."}}, "run_times": {"relaxation_and_ground_state": ["The learned potential PET-MAD, first guess at the structure, which DFT may not use (18 atoms): 10 s on 4 vCPUs (Intel Xeon).", "Our DFT code, r²SCAN+rVV10 single point, 12 runs: from 8 s (18 atoms, 12 k-points, spin-polarised) to 45 s (36 atoms, 24 k-points, spin-polarised, light settings) on 16 vCPUs, summing to 4.7 min.", "Our DFT code, r²SCAN+rVV10 relaxation, 9 runs: from 27 s (18 atoms, 60 k-points, 6 steps) to 5.6 min (36 atoms, 72 k-points, spin-polarised, 2 steps) on 16 vCPUs, summing to 13 min.", "Our DFT code, r²SCAN+rVV10 single point with band energies, 2 runs (36 atoms, 72 k-points, spin-polarised): 2.5 min (bands at 22 k-points) and 3.8 min (bands at 124 k-points) on 16 vCPUs (AMD EPYC).", "Our DFT code, r²SCAN+rVV10 single point with density of states (36 atoms, 18 k-points, 144-point k-mesh for the density of states, spin-polarised): 1.9 min on 16 vCPUs (AMD EPYC).", "Our DFT code, r²SCAN+rVV10+SOC single point with density of states (36 atoms, 18 k-points, 144-point k-mesh for the density of states): 18 min on 16 vCPUs (Intel Xeon).", "Our DFT code, r²SCAN+rVV10+SOC single point with band energies (36 atoms, 18 k-points, bands at 13 k-points): 8.3 min on 16 vCPUs (Intel Xeon).", "Together these used 14 vCPU-hours."]}}